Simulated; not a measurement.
{"formula": "Au2O(SeO3)2", "space_group": "Pba2", "property": "lattice thermal conductivity", "of": {"temperature_K": 300}, "method": {"name": "the phonons' Boltzmann equation with three-phonon, four-phonon and isotope scattering, and wave-like tunnelling between branches, on forces from r²SCAN+rVV10", "program": "The DFT code, phono3py 4.13 and FourPhonon 1.3, with our own scripts for the force constants", "known_error": "In our test of r²SCAN+rVV10 near 300 K on 14 crystals of layers or chains, and none of molecules, it was typically a factor of 1.4 from the measured value, and mostly too high."}, "notes": ["The crystal is taken as perfectly ordered, and any mixing of its elements on one kind of site, as in a solid solution, would usually lower the conductivity, and greatly if their masses differ widely.", "The conductivity is a mean over directions, for the perfect lattice as it is at 0 K, whether or not that survives to this temperature.", "The force constants were fitted to the forces in 70 randomly displaced supercells, with Born charges found by perturbation theory with r²SCAN.", "Across weak bonds the value is the least sure: in three layered crystals, other random supercells moved it by 11 to 24%, and the ratio of the best direction to the worst by up to 37%.", "The strongest bonds set the cubic forces' share, which says little of a loosely held atom.", "The carriers' medians are weighted by the heat that each mode carries, and that of the free path needn't be the product of the other two. These medians follow whichever modes still carry the heat, so more scattering can raise them.", "The carriers' speed along a direction is only its part that way, and the figures that name no direction are of the mean.", "Branches are counted from the lowest at each wavevector.", "The phonons' mesh has 231 wavevectors, and a listed mode's share of the heat is that of all its equivalent wavevectors together. The modes nearest Γ also stand for the longer waves that the mesh misses, so their shares, and those of the lowest frequencies, depend on the mesh.", "Tunnelling between branches is in the conductivity, and is left out of the shares of the heat and of the medians.", "Wavevectors q are in the reciprocal axes of the conventional cell.", "The values leave out spin–orbit coupling.", "The remaining notes are on the crystal's structure and ground state.", "In our tests on compounds of Rh, Ir, Pd, Pt or Au with oxygen or a halogen, the gap in r²SCAN+rVV10 was typically 30 to 50% narrower than HSE06's, which may itself be too wide."], "caution": "Some of these results are doubtful; see the notes after them.", "values": {"conductivity_W_per_m_K": 3.2, "conductivity_by_axis_W_per_m_K": {"a": 4.5, "b": 3.8, "c": 1.3}, "isotopically_pure_conductivity_W_per_m_K": 3.2, "conductivity_in_100_nm_grains_W_per_m_K": 2.4, "conductivity_by_axis_within_one_100_nm_grain_W_per_m_K": {"a": 3.2, "b": 2.9, "c": 1.0}, "frequency_below_which_heat_is_carried_in_100_nm_grains_cm-1": {"50%": 43, "90%": 160}, "percent_of_heat_by_the_lowest_three_branches_in_100_nm_grains": 57, "lattice_thermal_diffusivity_mm2_per_s": 1.5, "isochoric_heat_capacity_MJ_per_m3_K": 2.18, "heat_carriers": {"median_free_path_nm": 27, "median_speed_km_per_s": 1.7, "median_lifetime_ps": 14, "percent_of_heat_capacity_that_carries_half_the_heat": 1.5}, "heat_carriers_along_the_best_direction": {"median_speed_km_per_s": 1.7, "median_lifetime_ps": 15, "percent_of_heat_capacity_that_carries_half_the_heat": 0.73}, "heat_carriers_along_the_worst_direction": {"median_speed_km_per_s": 1.1, "median_lifetime_ps": 13, "percent_of_heat_capacity_that_carries_half_the_heat": 0.54}, "frequency_below_which_heat_is_carried_cm-1": {"50%": 35, "90%": 134}, "percent_of_heat_by_frequency_cm-1": {"0 to 20": 12, "20 to 40": 46, "40 to 60": 17, "60 to 80": 5, "80 to 100": 4, "100 to 120": 3, "120 to 140": 3, "140 to 160": 2, "160 to 180": 1, "180 to 200": 1, "over 200": 5}, "percent_of_heat_by_branch": {"1": 25, "2": 27, "3": 14, "4": 7, "5": 4, "6": 1, "7 to 66": 23}, "modes_that_carry_the_most_heat": [{"branch": 3, "at": "q = (1/7, 0, 0)", "equivalent_wavevectors": 2, "frequency_cm-1": 23, "speed_km_per_s": 3.3, "lifetime_ps": 51, "percent_of_heat": 3.0}, {"branch": 1, "at": "q = (1/7, 0, 1/11)", "equivalent_wavevectors": 4, "frequency_cm-1": 18, "speed_km_per_s": 2.3, "lifetime_ps": 48, "percent_of_heat": 2.9}, {"branch": 2, "at": "q = (0, 1/3, 1/11)", "equivalent_wavevectors": 4, "frequency_cm-1": 25, "speed_km_per_s": 2.5, "lifetime_ps": 33, "percent_of_heat": 2.8}, {"branch": 2, "at": "q = (0, 1/3, 0)", "equivalent_wavevectors": 2, "frequency_cm-1": 24, "speed_km_per_s": 2.5, "lifetime_ps": 46, "percent_of_heat": 2.6}, {"branch": 2, "at": "q = (1/7, 0, 0)", "equivalent_wavevectors": 2, "frequency_cm-1": 17, "speed_km_per_s": 2.4, "lifetime_ps": 80, "percent_of_heat": 2.6}, {"branch": 3, "at": "q = (1/7, 0, 1/11)", "equivalent_wavevectors": 4, "frequency_cm-1": 25, "speed_km_per_s": 2.6, "lifetime_ps": 28, "percent_of_heat": 2.2}, {"branch": 2, "at": "q = (1/7, 1/3, 1/11)", "equivalent_wavevectors": 8, "frequency_cm-1": 25, "speed_km_per_s": 1.8, "lifetime_ps": 27, "percent_of_heat": 2.1}, {"branch": 2, "at": "q = (1/7, 1/3, 0)", "equivalent_wavevectors": 4, "frequency_cm-1": 24, "speed_km_per_s": 2.0, "lifetime_ps": 36, "percent_of_heat": 1.9}], "heat_capacity_weighted_anharmonic_linewidth_percent_of_frequency": 1.6, "cubic_forces_at_classical_thermal_displacements_percent_of_harmonic": 14, "four_phonon_percent_of_heat_carrying_phonons_scattering": 12, "tunnelling_percent_of_conductivity": 7}, "structure": {"cell": {"a": 6.911, "b": 11.419, "c": 3.977}, "sites": [["Au", "4c", 0.1927, 0.0645, 0], ["Se", "4c", 0.1059, 0.3271, 0.2644], ["O", "2a", 0, 0, 0.6879], ["O", "4c", 0.0324, 0.2107, 0.0148], ["O", "4c", 0.1223, 0.6247, 0.3614], ["O", "4c", 0.1587, 0.4173, 0.9298]], "relaxed_in": "r²SCAN+rVV10", "starting_structure": "a calculated one from the Materials Project"}, "ground_state": {"method": "r²SCAN+rVV10", "program": "dft", "energy_above_hull_meV_per_atom": 5, "magnetic_order": "none"}, "notes_on_the_results": {"notes": ["The conductivity would be 14% higher without four-phonon scattering, and 3% lower in the relaxation-time approximation.", "Our own correction for the longest sound waves, which phono3py's mesh samples poorly, gives 11% of the conductivity.", "The grains' walls are taken to scatter every phonon. The conductivity in grains includes 0.22 W/(m K) of tunnelling, which was calculated again with the walls' scattering added to the modes' widths. The values by axis within one grain include tunnelling.", "Tunnelling isn't calculated again for the mean values without four-phonon scattering and with one isotope of each element, but is held at 0.22 W/(m K).", "By the fitted force constants, the lowest optical mode at Γ is 46 cm⁻¹, moving the atoms mostly along c, with 63% of its kinetic energy on Au, 22% on Se and 15% on O; and the lowest mode of the waves that double the cell, at q = (0, 1/2, 0), is 19 cm⁻¹, moving the atoms mostly along c, with 56% of its kinetic energy on Au, 26% on Se and 18% on O. Under 40 cm⁻¹ the fit can be off by tens of cm⁻¹, and can hide a weak instability. A mode can be low because its atoms are heavy, so these shares needn't show which atom is held most loosely.", "A separate calculation of its harmonic spectrum, by frozen waves, found no imaginary mode at its own wavevectors."]}, "run_times": {"this_property": ["Drawing of randomly displaced supercells: 3 s on 4 vCPUs (AMD EPYC).", "r²SCAN+rVV10 single point, 74 runs: from 15 s (88 atoms, 4 k-points) to 84 s (110 atoms, 16 k-points) on 16 vCPUs (AMD EPYC), summing to 38 min.", "r²SCAN DFPT permittivity and Born charges with their ground state (22 atoms, 48 k-points, further k-points of its own for the field's response): 75 s on 16 vCPUs (AMD EPYC).", "phono3py and FourPhonon, phonon Boltzmann transport with three-phonon scattering and randomly sampled four-phonon processes, after a fit of force constants to given forces (22 atoms, 231 three-phonon q-points): 6.1 min on 16 vCPUs (AMD EPYC).", "Together these used 12 vCPU-hours."]}}